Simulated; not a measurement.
{"material": "Pt₂Si on Ga₂AsSb(110)", "family": "semiconductors under one contact", "design": {"semiconductor": "Ga2AsSb", "face": "(110)", "contact": "Pt2Si"}, "name": "Pt₂Si on Ga₂AsSb(110)", "semiconductor": "Ga2AsSb", "semiconductor_face": "(110)", "contact": "Pt2Si", "contact_structure": "ThH₂ type", "contact_space_group": "I4/mmm", "spin": "none, so any magnetic order is left out", "terminating_element": null, "segregated_element": null, "method": "Periodic cells of alternating semiconductor and contact, each with two interfaces and its own orientation of the contact, which takes the strain. The learned potential PET-MAD chose each cell's endings and arrangement. Our DFT code then relaxed all but the semiconductor's middle in r²SCAN (PAW, 480 eV). A barrier joins r²SCAN's Fermi level to the bulk's HSE06 band edges through the electrostatic potential in that middle, with spin–orbit coupling in the valence edge. It and the interface energy are means of the cell's two interfaces. The interface energy is against the bulk semiconductor and the strained contact, whose strain energy is the learned potential's, at the chemical potentials given, which are in the middle of any range that is left free, and against the pure element for any added atoms. That with no reservoir has each cell at the potentials that favour it least, of those that the two crystals allow with the difference between the two mixed elements held as given. A relaxation has settled once its forces are under 0.12 eV/Å and the next step promises under 0.03 eV, or once they are under 0.35 eV/Å and two steps have gained under 0.03 eV.", "check_against_measurements": {"summary": "The calculated electron barriers were compared with 84 published values, for cleanly laid metals and a few silicides on 16 semiconductors, and their difference between two semiconductors under one contact was 0.42 eV off (root mean square), or 0.38 eV without two partly finished cases. Diamond, SiC, GaN and ZnO were then set aside, as their barriers had been 0.6 to 1.2 eV off in separate checks of changing the contact, and on the other eleven it was 0.30 eV off, against 0.58 eV for predicting none, with barriers that were 0.16 eV too low on average, and nearly 0.4 eV on ZnS, ZnTe and CdTe. The difference between two contacts on one III–V crystal was worse than predicting none, and so was that between two nitrides or other such compounds on Si or Ge. On Ge, counting a later comparison, six of the seven contacts that were calculated under 0.35 eV measure 0.49 to 0.60. The ordered alloys, InAs, GaSb, AlSb, AlP, BP, BAs, BeTe, CdSe, the polar faces of CdS, compound contacts on any of these but Si and Ge, hole barriers, interface energies and the effect of changing the face are unchecked.", "properties": {"electron barrier": {"bar": "missed, with an error in a change of 0.42 eV, against a bar of 0.40 and 1.50 for predicting no change, once two partly finished cases are counted", "least_change_taken_as_resolved": "0.45 eV"}}, "failed": {"a barrier's change between two contacts on one III–V crystal": "an error in a change of 0.22 eV, against a bar of 0.40 and 0.17 for predicting no change", "a barrier's change between two nitrides or other such compounds on Si or Ge": "an error in a change of 0.36 eV, against a bar of 0.40 and 0.26 for predicting no change"}}, "notes": ["arsenic's chemical potential is against its layers as r²SCAN relaxed them, which lie much further apart than in grey arsenic", "every interface is clean and at 0 K; the search lets the outer 3 to 4 Å of each crystal mix, which for a reactive metal can take up most or all of the contact, as that may be only 11 Å thick", "the search is short and can miss the lowest arrangement, and the barriers have no image lowering or band bending", "the k-mesh is shifted to leave out the zone's centre, so states at a band's very edge aren't sampled; a negative barrier means that the Fermi level lies in the band, and its size is rough", "VASP supplied the band edges' small steps from the k-mesh to the true extrema, and the spin–orbit shift", "the two mixed elements' chemical potentials differ as the energies of formation of GaAs and GaSb do, or as nearly as the contact allows", "Ga₂AsSb is an ordered crystal, which stands for the alloy with equal parts", "a parent compound's calculated gap is 0.2 to 0.4 eV too narrow, so this crystal's is probably narrower than the real alloy's"], "caution": "Some of these results are doubtful; see the notes after them.", "electron_barrier_eV": 0.12, "hole_barrier_eV": 0.29, "hse06_band_gap_eV": 0.41, "interface_energy_J_per_m2": 0.5, "interface_energy_with_no_reservoir_J_per_m2": 1.15, "values_are": "means over the cells", "cells_without_a_result": 0, "barrier_standard_error_eV": 0.07, "barrier_standard_error_is": "from the 0.14 eV by which such a contact's cells usually scatter", "chemical_potentials_against_the_elements_eV": {"Ga": -0.2, "As": -0.63, "Sb": -0.2, "Pt": -0.58, "Si": -1.16}, "cells": [{"contact_face": "(110)", "contact_strains_percent": [-0.1, -0.9], "area_angstrom2": 98.6, "formula": "As24Ga52Pt61Sb27Si24", "electron_barrier_eV": 0.03, "hole_barrier_eV": 0.38, "interface_energy_J_per_m2": 0.53, "rough_electron_barriers_at_the_semiconductors_upper_and_lower_faces_from_the_field_in_its_middle_eV": [0.17, -0.11], "k_mesh": [4, 2, 1], "largest_force_eV_per_angstrom": 0.034, "relaxation_settled": true, "thickest_mixed_layer_angstrom": 0.8, "contact_atoms": 85, "contact_atoms_over_3.6_angstrom_from_the_semiconductors": 58, "structure_from_the_learned_potential": {"lattice_angstrom": [[0.0, 5.905, 0.0], [-16.703, 0.0, 0.0], [-2.312, -2.748, 40.451]], "species": ["Pt", "Pt", "Pt", "Pt", "Pt", "Pt", "Pt", "Pt", "Pt", "Pt", "Pt", "Pt", "Si", "Si", "Si", "Si", "Si", "Si", "Pt", "Pt", "Pt", "Pt", "Pt", "Pt", "Pt", "Pt", "Pt", "Pt", "Pt", "Pt", "Ga", "Ga", "Ga", "Sb", "Sb", "Ga", "Sb", "Sb", "As", "As", "As", "Ga", "Ga", "As", "Ga", "Ga", "Ga", "Ga", "Ga", "Ga", "Sb", "Sb", "Sb", "Sb", "As", "Ga", "As", "Ga", "As", "Ga", "As", "Ga", "Ga", "Sb", "Ga", "Sb", "Ga", "Sb", "Ga", "Sb", "As", "Ga", "As", "Ga", "As", "Ga", "As", "Ga", "Ga", "Sb", "Ga", "Sb", "Ga", "Sb", "Ga", "Sb", "As", "Ga", "As", "Ga", "As", "Ga", "As", "Ga", "Ga", "Sb", "Ga", "Sb", "Ga", "Sb", "Ga", "Sb", "As", "As", "As", "As", "Ga", "Ga", "Ga", "Ga", "Ga", "Ga", "Sb", "Sb", "Ga", "Ga", "Sb", "Sb", "As", "Ga", "Ga", "As", "Ga", "Ga", "As", "As", "Pt", "Ga", "Sb", "Ga", "Sb", "Sb", "Ga", "Ga", "Pt", "Pt", "Pt", "Pt", "Pt", "Pt", "Pt", "Pt", "Pt", "Pt", "Pt", "Pt", "Si", "Si", "Si", "Si", "Si", "Si", "Pt", "Pt", "Pt", "Pt", "Pt", "Pt", "Pt", "Pt", "Pt", "Pt", "Pt", "Pt", "Si", "Si", "Si", "Si", "Si", "Si", "Pt", "Pt", "Pt", "Pt", "Pt", "Pt", "Pt", "Pt", "Pt", "Pt", "Pt", "Pt", "Si", "Si", "Si", "Si", "Si", "Si"], "cartesian_positions_angstrom": [[-2.793, 3.344, -16.418], [-5.569, 3.341, -16.431], [-16.717, 0.387, -16.383], [-8.346, 0.388, -16.386], [-8.351, 3.329, -16.387], [-16.711, 3.329, -16.381], [-5.566, 0.387, -16.416], [-2.794, 0.384, -16.404], [-13.932, 0.373, -16.298], [-11.13, 6.28, -16.298], [-11.134, 3.326, -16.28], [-13.928, 3.326, -16.279], [-6.944, 4.808, -14.96], [-1.413, 4.809, -14.951], [-4.18, 1.873, -14.962], [-12.53, 4.788, -14.899], [-9.732, 1.862, -14.897], [-15.326, 1.862, -14.893], [-0.083, 0.417, -13.569], [-8.274, 0.415, -13.573], [-0.076, 3.305, -13.556], [-8.281, 3.304, -13.559], [-5.539, 3.364, -13.574], [-2.818, 3.36, -13.57], [-5.542, 0.382, -13.569], [-2.816, 0.384, -13.561], [-13.982, 6.2, -13.481], [-11.079, 6.198, -13.481], [-11.092, 3.34, -13.386], [-13.966, 3.34, -13.38], [-4.177, 4.848, -12.01], [-9.361, 4.824, -11.94], [-15.697, 4.826, -11.941], [-6.835, 1.863, -11.829], [-1.513, 1.864, -11.824], [-12.527, 4.8, -11.763], [-11.105, 1.74, -11.283], [-13.936, 1.739, -11.279], [-4.174, 4.367, -9.541], [-8.433, 4.531, -9.5], [-16.61, 4.526, -9.5], [-1.989, 3.076, -9.462], [-6.358, 3.074, -9.464], [-12.521, 4.452, -9.285], [-14.636, 3.141, -9.14], [-10.405, 3.142, -9.142], [-4.175, 5.775, -7.391], [-8.334, 5.781, -7.317], [-0.014, 5.781, -7.319], [-12.525, 5.86, -7.24], [-2.081, 1.475, -7.371], [-6.267, 1.476, -7.371], [-14.64, 1.433, -7.229], [-10.41, 1.434, -7.23], [-12.527, 4.429, -5.22], [-14.615, 3.055, -5.22], [-8.351, 4.429, -5.22], [-10.439, 3.055, -5.22], [-4.176, 4.429, -5.22], [-6.264, 3.055, -5.22], [-16.703, 4.429, -5.22], [-2.088, 3.055, -5.22], [-12.527, 5.803, -3.132], [-14.615, 1.476, -3.132], [-8.351, 5.803, -3.132], [-10.439, 1.476, -3.132], [-4.176, 5.803, -3.132], [-6.264, 1.476, -3.132], [-16.703, 5.803, -3.132], [-2.088, 1.476, -3.132], [-12.527, 4.429, -1.044], [-14.615, 3.055, -1.044], [-8.351, 4.429, -1.044], [-10.439, 3.055, -1.044], [-4.176, 4.429, -1.044], [-6.264, 3.055, -1.044], [-16.703, 4.429, -1.044], [-2.088, 3.055, -1.044], [-12.527, 5.803, 1.044], [-14.615, 1.476, 1.044], [-8.351, 5.803, 1.044], [-10.439, 1.476, 1.044], [-4.176, 5.803, 1.044], [-6.264, 1.476, 1.044], [-16.703, 5.803, 1.044], [-2.088, 1.476, 1.044], [-12.527, 4.429, 3.132], [-14.615, 3.055, 3.132], [-8.351, 4.429, 3.132], [-10.439, 3.055, 3.132], [-4.176, 4.429, 3.132], [-6.264, 3.055, 3.132], [-16.703, 4.429, 3.132], [-2.088, 3.055, 3.132], [-12.527, 5.803, 5.22], [-14.615, 1.476, 5.22], [-8.351, 5.803, 5.22], [-10.439, 1.476, 5.22], [-4.176, 5.803, 5.22], [-6.264, 1.476, 5.22], [-16.703, 5.803, 5.22], [-2.088, 1.476, 5.22], [-4.162, 4.393, 7.222], [-8.382, 4.414, 7.272], [-16.688, 4.438, 7.345], [-12.533, 4.451, 7.37], [-6.281, 3.088, 7.256], [-2.057, 3.046, 7.306], [-10.468, 3.037, 7.332], [-14.606, 3.036, 7.352], [-4.211, 5.801, 9.224], [-8.312, 5.787, 9.333], [-6.271, 1.456, 9.263], [-2.125, 1.452, 9.388], [-0.04, 5.804, 9.466], [-12.5, 5.813, 9.516], [-10.395, 1.473, 9.461], [-14.627, 1.472, 9.51], [-4.311, 4.485, 11.261], [-2.229, 3.173, 11.334], [-6.31, 2.968, 11.342], [-8.209, 4.564, 11.469], [-10.249, 3.16, 11.472], [-14.667, 3.147, 11.546], [-0.132, 4.483, 11.617], [-12.451, 4.413, 11.634], [-4.548, 5.686, 13.329], [-6.18, 1.798, 13.526], [-3.196, 2.066, 13.621], [-6.881, 4.946, 13.738], [-9.514, 2.05, 13.847], [-14.823, 2.046, 13.964], [-0.792, 5.005, 14.063], [-12.15, 5.007, 14.071], [-5.097, 3.49, 15.26], [-7.892, 0.632, 15.447], [-7.922, 3.539, 15.495], [-2.305, 0.535, 15.564], [-2.298, 3.545, 15.592], [-10.718, 0.548, 15.595], [-16.228, 0.576, 15.646], [-13.464, 0.566, 15.651], [-10.711, 3.562, 15.62], [-16.229, 3.521, 15.665], [-13.463, 3.537, 15.671], [-5.124, 0.577, 15.752], [-6.468, 2.15, 16.927], [-9.25, 5.029, 16.93], [-0.95, 2.044, 16.996], [-3.724, 4.976, 16.965], [-12.062, 2.062, 17.02], [-14.854, 5.002, 17.052], [-7.885, 0.612, 18.346], [-5.094, 3.553, 18.375], [-7.881, 3.554, 18.377], [-2.318, 0.566, 18.428], [-10.672, 0.576, 18.43], [-2.32, 3.536, 18.441], [-16.239, 0.583, 18.49], [-13.456, 0.584, 18.495], [-10.666, 3.556, 18.45], [-16.244, 3.52, 18.506], [-13.455, 3.53, 18.512], [-5.106, 0.61, 18.458], [-9.276, 2.066, 19.796], [-6.497, 5.03, 19.787], [-14.846, 2.056, 19.907], [-12.061, 5.015, 19.875], [-3.706, 2.064, 19.822], [-0.924, 5.011, 19.868], [-10.666, 3.529, 21.259], [-7.888, 0.593, 21.194], [-16.238, 3.538, 21.328], [-13.453, 0.576, 21.326], [-5.103, 3.548, 21.22], [-2.314, 0.588, 21.253], [-7.882, 3.548, 21.208], [-5.102, 0.586, 21.235], [-13.453, 3.538, 21.33], [-10.669, 0.597, 21.249], [-2.32, 3.528, 21.26], [-16.235, 0.573, 21.325], [-12.06, 2.061, 22.709], [-9.271, 5.02, 22.64], [-0.924, 2.058, 22.71], [-14.844, 5.01, 22.754], [-6.493, 2.072, 22.625], [-3.712, 5.017, 22.654]]}, "structure_relaxed_in_r2scan": {"lattice_angstrom": [[0.0, 5.905, 0.0], [-16.703, 0.0, 0.0], [-2.306, -2.722, 40.459]], "species": ["Pt", "Pt", "Pt", "Pt", "Pt", "Pt", "Pt", "Pt", "Pt", "Pt", "Pt", "Pt", "Si", "Si", "Si", "Si", "Si", "Si", "Pt", "Pt", "Pt", "Pt", "Pt", "Pt", "Pt", "Pt", "Pt", "Pt", "Pt", "Pt", "Ga", "Ga", "Ga", "Sb", "Sb", "Ga", "Sb", "Sb", "As", "As", "As", "Ga", "Ga", "As", "Ga", "Ga", "Ga", "Ga", "Ga", "Ga", "Sb", "Sb", "Sb", "Sb", "As", "Ga", "As", "Ga", "As", "Ga", "As", "Ga", "Ga", "Sb", "Ga", "Sb", "Ga", "Sb", "Ga", "Sb", "As", "Ga", "As", "Ga", "As", "Ga", "As", "Ga", "Ga", "Sb", "Ga", "Sb", "Ga", "Sb", "Ga", "Sb", "As", "Ga", "As", "Ga", "As", "Ga", "As", "Ga", "Ga", "Sb", "Ga", "Sb", "Ga", "Sb", "Ga", "Sb", "As", "As", "As", "As", "Ga", "Ga", "Ga", "Ga", "Ga", "Ga", "Sb", "Sb", "Ga", "Ga", "Sb", "Sb", "As", "Ga", "Ga", "As", "Ga", "Ga", "As", "As", "Pt", "Ga", "Sb", "Ga", "Sb", "Sb", "Ga", "Ga", "Pt", "Pt", "Pt", "Pt", "Pt", "Pt", "Pt", "Pt", "Pt", "Pt", "Pt", "Pt", "Si", "Si", "Si", "Si", "Si", "Si", "Pt", "Pt", "Pt", "Pt", "Pt", "Pt", "Pt", "Pt", "Pt", "Pt", "Pt", "Pt", "Si", "Si", "Si", "Si", "Si", "Si", "Pt", "Pt", "Pt", "Pt", "Pt", "Pt", "Pt", "Pt", "Pt", "Pt", "Pt", "Pt", "Si", "Si", "Si", "Si", "Si", "Si"], "cartesian_positions_angstrom": [[-2.795, 3.315, -16.425], [-5.57, 3.317, -16.444], [-16.719, 0.354, -16.387], [-8.348, 0.359, -16.394], [-8.35, 3.296, -16.391], [-16.715, 3.295, -16.385], [-5.57, 0.354, -16.427], [-2.794, 0.352, -16.416], [-13.93, 0.335, -16.292], [-11.137, 6.24, -16.291], [-11.137, 3.297, -16.296], [-13.929, 3.296, -16.296], [-6.945, 4.778, -14.96], [-1.422, 4.772, -14.947], [-4.183, 1.846, -14.971], [-12.535, 4.749, -14.879], [-9.748, 1.821, -14.905], [-15.317, 1.818, -14.901], [-0.076, 0.388, -13.592], [-8.289, 0.389, -13.599], [-0.077, 3.258, -13.576], [-8.287, 3.264, -13.584], [-5.549, 3.332, -13.58], [-2.814, 3.326, -13.57], [-5.555, 0.373, -13.578], [-2.81, 0.373, -13.571], [-13.946, 6.185, -13.438], [-11.117, 6.188, -13.442], [-11.112, 3.28, -13.432], [-13.952, 3.274, -13.429], [-4.182, 4.824, -12.027], [-9.378, 4.779, -11.99], [-15.685, 4.776, -11.99], [-6.858, 1.842, -11.817], [-1.502, 1.838, -11.804], [-12.528, 4.721, -11.764], [-11.134, 1.752, -11.228], [-13.919, 1.747, -11.222], [-4.175, 4.382, -9.539], [-8.423, 4.565, -9.504], [-16.63, 4.566, -9.503], [-1.992, 3.092, -9.462], [-6.358, 3.088, -9.466], [-12.527, 4.457, -9.241], [-14.66, 3.185, -9.122], [-10.394, 3.183, -9.123], [-4.174, 5.776, -7.392], [-8.324, 5.788, -7.31], [-0.025, 5.79, -7.31], [-12.526, 5.886, -7.228], [-2.088, 1.486, -7.368], [-6.262, 1.486, -7.37], [-14.651, 1.447, -7.231], [-10.401, 1.446, -7.232], [-12.527, 4.429, -5.22], [-14.615, 3.055, -5.22], [-8.351, 4.429, -5.22], [-10.439, 3.055, -5.22], [-4.176, 4.429, -5.22], [-6.264, 3.055, -5.22], [-16.703, 4.429, -5.22], [-2.088, 3.055, -5.22], [-12.527, 5.803, -3.132], [-14.615, 1.476, -3.132], [-8.351, 5.803, -3.132], [-10.439, 1.476, -3.132], [-4.176, 5.803, -3.132], [-6.264, 1.476, -3.132], [-16.703, 5.803, -3.132], [-2.088, 1.476, -3.132], [-12.527, 4.429, -1.044], [-14.615, 3.055, -1.044], [-8.351, 4.429, -1.044], [-10.439, 3.055, -1.044], [-4.176, 4.429, -1.044], [-6.264, 3.055, -1.044], [-16.703, 4.429, -1.044], [-2.088, 3.055, -1.044], [-12.527, 5.803, 1.044], [-14.615, 1.476, 1.044], [-8.351, 5.803, 1.044], [-10.439, 1.476, 1.044], [-4.176, 5.803, 1.044], [-6.264, 1.476, 1.044], [-16.703, 5.803, 1.044], [-2.088, 1.476, 1.044], [-12.527, 4.429, 3.132], [-14.615, 3.055, 3.132], [-8.351, 4.429, 3.132], [-10.439, 3.055, 3.132], [-4.176, 4.429, 3.132], [-6.264, 3.055, 3.132], [-16.703, 4.429, 3.132], [-2.088, 3.055, 3.132], [-12.527, 5.803, 5.22], [-14.615, 1.476, 5.22], [-8.351, 5.803, 5.22], [-10.439, 1.476, 5.22], [-4.176, 5.803, 5.22], [-6.264, 1.476, 5.22], [-16.703, 5.803, 5.22], [-2.088, 1.476, 5.22], [-4.164, 4.39, 7.206], [-8.392, 4.412, 7.263], [-16.686, 4.443, 7.344], [-12.541, 4.459, 7.368], [-6.288, 3.09, 7.26], [-2.054, 3.051, 7.31], [-10.481, 3.042, 7.333], [-14.609, 3.036, 7.359], [-4.223, 5.806, 9.197], [-8.315, 5.794, 9.311], [-6.277, 1.471, 9.274], [-2.138, 1.457, 9.39], [-0.048, 5.811, 9.464], [-12.506, 5.825, 9.516], [-10.397, 1.478, 9.454], [-14.637, 1.477, 9.512], [-4.33, 4.484, 11.216], [-2.25, 3.178, 11.343], [-6.339, 2.978, 11.367], [-8.223, 4.604, 11.465], [-10.246, 3.191, 11.441], [-14.678, 3.176, 11.533], [-0.149, 4.496, 11.616], [-12.457, 4.426, 11.626], [-4.589, 5.731, 13.265], [-6.22, 1.834, 13.548], [-3.182, 2.079, 13.641], [-6.882, 4.946, 13.76], [-9.516, 2.032, 13.808], [-14.82, 2.043, 13.949], [-0.775, 4.996, 14.081], [-12.143, 4.998, 14.076], [-5.088, 3.474, 15.327], [-7.888, 0.639, 15.457], [-7.915, 3.519, 15.498], [-2.299, 0.542, 15.578], [-2.284, 3.537, 15.615], [-10.706, 0.555, 15.596], [-16.214, 0.578, 15.664], [-13.458, 0.568, 15.663], [-10.698, 3.537, 15.608], [-16.215, 3.505, 15.676], [-13.455, 3.518, 15.672], [-5.115, 0.555, 15.723], [-6.458, 2.13, 16.918], [-9.254, 5.014, 16.914], [-0.947, 2.03, 17.012], [-3.721, 4.969, 16.948], [-12.049, 2.052, 17.028], [-14.843, 4.987, 17.048], [-7.881, 0.602, 18.335], [-5.088, 3.544, 18.366], [-7.881, 3.544, 18.369], [-2.316, 0.547, 18.434], [-10.664, 0.564, 18.434], [-2.313, 3.528, 18.451], [-16.23, 0.57, 18.5], [-13.451, 0.574, 18.503], [-10.662, 3.551, 18.445], [-16.236, 3.512, 18.512], [-13.449, 3.523, 18.517], [-5.102, 0.598, 18.44], [-9.278, 2.057, 19.795], [-6.494, 5.016, 19.774], [-14.842, 2.05, 19.915], [-12.057, 5.005, 19.882], [-3.699, 2.051, 19.825], [-0.916, 4.998, 19.88], [-10.658, 3.524, 21.26], [-7.882, 0.586, 21.183], [-16.232, 3.524, 21.339], [-13.449, 0.57, 21.332], [-5.098, 3.538, 21.212], [-2.312, 0.576, 21.257], [-7.881, 3.539, 21.203], [-5.1, 0.577, 21.226], [-13.447, 3.528, 21.34], [-10.664, 0.585, 21.253], [-2.318, 3.521, 21.267], [-16.229, 0.567, 21.33], [-12.047, 2.051, 22.712], [-9.262, 5.016, 22.635], [-0.931, 2.048, 22.713], [-14.84, 4.997, 22.753], [-6.488, 2.066, 22.617], [-3.714, 5.013, 22.651]]}}, {"contact_face": "(100)", "contact_strains_percent": [5.9, -0.9], "area_angstrom2": 49.3, "formula": "As10Ga24Pt28Sb12Si10", "electron_barrier_eV": 0.16, "hole_barrier_eV": 0.25, "interface_energy_J_per_m2": 0.49, "rough_electron_barriers_at_the_semiconductors_upper_and_lower_faces_from_the_field_in_its_middle_eV": [0.01, 0.32], "k_mesh": [4, 4, 1], "largest_force_eV_per_angstrom": 0.067, "relaxation_settled": true, "thickest_mixed_layer_angstrom": 0.9, "contact_atoms": 38, "contact_atoms_over_3.6_angstrom_from_the_semiconductors": 22, "structure_from_the_learned_potential": {"lattice_angstrom": [[4.176, 5.905, 0.0], [-4.176, 5.905, 0.0], [-0.248, -4.422, 35.758]], "species": ["Pt", "Pt", "Pt", "Pt", "Si", "Si", "Pt", "Pt", "Ga", "Ga", "Pt", "Pt", "Sb", "Sb", "As", "As", "Ga", "Ga", "Ga", "Ga", "Sb", "Sb", "As", "Ga", "As", "Ga", "Ga", "Sb", "Ga", "Sb", "As", "Ga", "As", "Ga", "Ga", "Sb", "Ga", "Sb", "As", "Ga", "As", "Ga", "Ga", "Sb", "Ga", "Sb", "As", "As", "Ga", "Ga", "Ga", "Ga", "Sb", "Sb", "Pt", "Pt", "Pt", "Pt", "Ga", "Ga", "Si", "Si", "Pt", "Pt", "Pt", "Pt", "Si", "Si", "Pt", "Pt", "Pt", "Pt", "Si", "Si", "Pt", "Pt", "Pt", "Pt", "Si", "Si", "Pt", "Pt", "Pt", "Pt"], "cartesian_positions_angstrom": [[-1.802, 5.511, -14.694], [2.374, 5.508, -14.689], [-1.911, 8.357, -14.643], [2.264, 8.355, -14.643], [0.268, 6.786, -14.531], [0.268, 0.88, -14.531], [0.094, 2.414, -12.748], [0.095, 8.32, -12.748], [2.032, 4.115, -12.637], [-2.143, 4.118, -12.641], [-0.101, 11.302, -11.856], [-0.099, 5.398, -11.854], [-2.051, 7.259, -11.317], [2.124, 7.259, -11.317], [0.01, 10.338, -9.52], [0.008, 4.432, -9.519], [-2.074, 8.974, -9.28], [2.101, 8.972, -9.277], [-0.002, 11.675, -7.364], [-0.001, 5.77, -7.363], [2.086, 7.342, -7.26], [-2.089, 7.343, -7.263], [0.0, 10.334, -5.22], [2.088, 3.055, -5.22], [0.0, 4.429, -5.22], [-2.088, 3.055, -5.22], [0.0, 11.708, -3.132], [-2.088, 7.381, -3.132], [0.0, 5.803, -3.132], [2.088, 7.381, -3.132], [0.0, 10.334, -1.044], [2.088, 3.055, -1.044], [0.0, 4.429, -1.044], [-2.088, 3.055, -1.044], [0.0, 11.708, 1.044], [-2.088, 7.381, 1.044], [0.0, 5.803, 1.044], [2.088, 7.381, 1.044], [0.0, 10.334, 3.132], [2.088, 3.055, 3.132], [0.0, 4.429, 3.132], [-2.088, 3.055, 3.132], [0.0, 11.708, 5.22], [-2.088, 7.381, 5.22], [0.0, 5.803, 5.22], [2.088, 7.381, 5.22], [-0.006, 10.304, 7.213], [0.011, 4.402, 7.215], [2.09, 8.949, 7.32], [-2.087, 8.944, 7.387], [-3.378, 5.445, 9.272], [-0.794, 5.454, 9.272], [2.089, 8.361, 10.021], [-2.089, 8.386, 10.056], [-0.015, 0.993, 11.212], [0.016, 6.899, 11.214], [0.02, 9.799, 11.331], [-0.016, 3.892, 11.331], [2.088, 5.384, 11.38], [-2.087, 5.404, 11.741], [0.017, 8.332, 13.368], [0.008, 2.426, 13.368], [2.101, 6.869, 13.436], [2.098, 3.914, 13.453], [-2.077, 3.746, 13.557], [-2.073, 7.043, 13.564], [2.103, 5.389, 15.362], [-2.073, 5.384, 15.334], [0.042, 6.839, 15.379], [-0.002, 0.934, 15.377], [0.026, 3.935, 15.377], [-0.009, 9.838, 15.377], [0.011, 8.348, 17.299], [0.011, 2.443, 17.298], [2.083, 3.878, 17.306], [-2.093, 3.891, 17.29], [-2.058, 6.877, 17.271], [2.118, 6.891, 17.294], [2.097, 5.392, 19.232], [-2.078, 5.393, 19.229], [0.036, 6.82, 19.188], [0.044, 0.916, 19.188], [-0.033, 3.918, 19.233], [-0.03, 9.824, 19.234]]}, "structure_relaxed_in_r2scan": {"lattice_angstrom": [[4.176, 5.905, 0.0], [-4.176, 5.905, 0.0], [-0.332, -4.437, 35.659]], "species": ["Pt", "Pt", "Pt", "Pt", "Si", "Si", "Pt", "Pt", "Ga", "Ga", "Pt", "Pt", "Sb", "Sb", "As", "As", "Ga", "Ga", "Ga", "Ga", "Sb", "Sb", "As", "Ga", "As", "Ga", "Ga", "Sb", "Ga", "Sb", "As", "Ga", "As", "Ga", "Ga", "Sb", "Ga", "Sb", "As", "Ga", "As", "Ga", "Ga", "Sb", "Ga", "Sb", "As", "As", "Ga", "Ga", "Ga", "Ga", "Sb", "Sb", "Pt", "Pt", "Pt", "Pt", "Ga", "Ga", "Si", "Si", "Pt", "Pt", "Pt", "Pt", "Si", "Si", "Pt", "Pt", "Pt", "Pt", "Si", "Si", "Pt", "Pt", "Pt", "Pt", "Si", "Si", "Pt", "Pt", "Pt", "Pt"], "cartesian_positions_angstrom": [[-1.7, 5.519, -14.64], [2.473, 5.526, -14.651], [-1.855, 8.369, -14.614], [2.319, 8.373, -14.608], [0.364, 6.806, -14.577], [0.362, 0.904, -14.576], [0.124, 2.322, -12.73], [0.118, 8.213, -12.728], [1.894, 4.161, -12.668], [-2.297, 4.154, -12.664], [-0.256, 11.236, -11.805], [-0.269, 5.32, -11.812], [-2.021, 7.296, -11.33], [2.163, 7.305, -11.331], [0.0, 10.329, -9.486], [0.001, 4.426, -9.488], [-2.069, 8.988, -9.275], [2.108, 8.991, -9.274], [-0.013, 11.673, -7.357], [-0.013, 5.768, -7.358], [2.075, 7.351, -7.263], [-2.101, 7.35, -7.262], [0.0, 10.334, -5.22], [2.088, 3.055, -5.22], [0.0, 4.429, -5.22], [-2.088, 3.055, -5.22], [0.0, 11.708, -3.132], [-2.088, 7.381, -3.132], [0.0, 5.803, -3.132], [2.088, 7.381, -3.132], [0.0, 10.334, -1.044], [2.088, 3.055, -1.044], [0.0, 4.429, -1.044], [-2.088, 3.055, -1.044], [0.0, 11.708, 1.044], [-2.088, 7.381, 1.044], [0.0, 5.803, 1.044], [2.088, 7.381, 1.044], [0.0, 10.334, 3.132], [2.088, 3.055, 3.132], [0.0, 4.429, 3.132], [-2.088, 3.055, 3.132], [0.0, 11.708, 5.22], [-2.088, 7.381, 5.22], [0.0, 5.803, 5.22], [2.088, 7.381, 5.22], [-0.003, 10.31, 7.224], [0.011, 4.405, 7.223], [2.092, 8.932, 7.332], [-2.084, 8.942, 7.39], [-3.377, 5.424, 9.302], [-0.792, 5.418, 9.304], [2.093, 8.327, 10.031], [-2.081, 8.432, 10.068], [-0.011, 1.005, 11.254], [0.012, 6.908, 11.256], [0.019, 9.782, 11.362], [0.004, 3.88, 11.367], [2.094, 5.384, 11.384], [-2.084, 5.392, 11.682], [0.018, 8.344, 13.391], [0.012, 2.436, 13.392], [2.108, 6.889, 13.422], [2.097, 3.898, 13.443], [-2.077, 3.781, 13.514], [-2.067, 7.01, 13.498], [2.104, 5.389, 15.326], [-2.071, 5.387, 15.322], [0.04, 6.856, 15.336], [0.022, 0.948, 15.338], [0.013, 3.94, 15.343], [-0.007, 9.846, 15.343], [0.014, 8.361, 17.254], [0.011, 2.456, 17.252], [2.072, 3.889, 17.256], [-2.105, 3.889, 17.254], [-2.041, 6.892, 17.23], [2.133, 6.892, 17.234], [2.103, 5.394, 19.169], [-2.072, 5.393, 19.164], [0.06, 6.817, 19.115], [0.059, 0.912, 19.112], [-0.047, 3.919, 19.178], [-0.049, 9.826, 19.179]]}}, {"contact_face": "(001)", "contact_strains_percent": [5.9, -0.1], "area_angstrom2": 98.6, "formula": "As24Ga50Pt58Sb28Si24", "electron_barrier_eV": 0.08, "hole_barrier_eV": 0.33, "interface_energy_J_per_m2": 0.59, "rough_electron_barriers_at_the_semiconductors_upper_and_lower_faces_from_the_field_in_its_middle_eV": [0.2, -0.03], "k_mesh": [4, 2, 1], "largest_force_eV_per_angstrom": 0.052, "relaxation_settled": true, "thickest_mixed_layer_angstrom": 0.0, "contact_atoms": 82, "contact_atoms_over_3.6_angstrom_from_the_semiconductors": 54, "structure_from_the_learned_potential": {"lattice_angstrom": [[8.351, 0.0, 0.0], [0.0, 11.811, 0.0], [-0.817, 1.471, 40.135]], "species": ["Pt", "Pt", "Pt", "Pt", "Pt", "Pt", "Pt", "Pt", "Pt", "Pt", "Pt", "Pt", "Si", "Si", "Si", "Si", "Si", "Si", "Pt", "Pt", "Pt", "Pt", "Pt", "Pt", "Pt", "Pt", "Pt", "Pt", "Sb", "Ga", "Sb", "Ga", "Ga", "Ga", "Sb", "Sb", "As", "As", "Ga", "Ga", "As", "As", "Ga", "Ga", "Ga", "Ga", "Ga", "Ga", "Sb", "Sb", "Sb", "Sb", "As", "Ga", "As", "Ga", "As", "Ga", "As", "Ga", "Ga", "Sb", "Ga", "Sb", "Ga", "Sb", "Ga", "Sb", "As", "Ga", "As", "Ga", "As", "Ga", "As", "Ga", "Ga", "Sb", "Ga", "Sb", "Ga", "Sb", "Ga", "Sb", "As", "Ga", "As", "Ga", "As", "Ga", "As", "Ga", "Ga", "Sb", "Ga", "Sb", "Ga", "Sb", "Ga", "Sb", "As", "As", "As", "As", "Ga", "Ga", "Ga", "Ga", "Ga", "Ga", "Sb", "Sb", "Ga", "Ga", "Sb", "Sb", "Ga", "Ga", "As", "As", "Ga", "Ga", "As", "As", "Sb", "Sb", "Sb", "Sb", "Ga", "Ga", "Pt", "Pt", "Pt", "Pt", "Pt", "Pt", "Pt", "Pt", "Pt", "Pt", "Pt", "Pt", "Si", "Si", "Si", "Si", "Si", "Si", "Pt", "Pt", "Pt", "Pt", "Pt", "Pt", "Pt", "Pt", "Pt", "Pt", "Pt", "Pt", "Si", "Si", "Si", "Si", "Si", "Si", "Pt", "Pt", "Pt", "Pt", "Pt", "Pt", "Pt", "Pt", "Pt", "Pt", "Pt", "Pt", "Si", "Si", "Si", "Si", "Si", "Si"], "cartesian_positions_angstrom": [[3.76, 9.309, -16.095], [7.936, 9.309, -16.095], [5.792, 3.466, -16.066], [1.617, 3.466, -16.066], [7.88, 5.404, -16.058], [3.704, 5.404, -16.058], [3.746, 1.51, -16.015], [7.922, 1.51, -16.015], [5.872, 11.291, -16.058], [1.696, 11.291, -16.058], [1.636, 7.344, -15.976], [5.812, 7.344, -15.976], [8.004, 11.286, -14.667], [3.828, 11.286, -14.667], [3.77, 7.399, -14.632], [7.945, 7.398, -14.631], [3.66, 3.539, -14.492], [7.836, 3.539, -14.491], [6.831, 5.776, -13.348], [5.735, 3.247, -13.321], [1.56, 3.248, -13.321], [2.654, 5.777, -13.348], [4.017, 9.322, -13.198], [8.192, 9.322, -13.198], [6.002, 11.256, -13.216], [1.826, 11.256, -13.216], [7.97, 1.369, -13.119], [3.794, 1.369, -13.119], [1.941, 8.09, -12.084], [4.673, 5.158, -12.041], [6.116, 8.089, -12.084], [0.498, 5.158, -12.04], [3.957, 11.13, -11.487], [8.133, 11.13, -11.487], [1.752, 1.546, -11.374], [5.928, 1.546, -11.374], [4.262, 4.529, -9.51], [0.087, 4.529, -9.51], [2.001, 8.89, -9.467], [6.177, 8.89, -9.466], [8.256, 10.272, -9.238], [4.081, 10.272, -9.238], [2.165, 3.196, -9.294], [6.341, 3.196, -9.294], [4.179, 5.793, -7.326], [8.354, 5.793, -7.325], [4.174, 11.739, -7.257], [8.349, 11.739, -7.257], [2.081, 7.358, -7.344], [6.256, 7.357, -7.344], [2.098, 1.497, -7.304], [6.273, 1.497, -7.305], [0.0, 10.334, -5.22], [6.264, 8.96, -5.22], [0.0, 4.429, -5.22], [6.264, 3.055, -5.22], [4.176, 10.334, -5.22], [2.088, 8.96, -5.22], [4.176, 4.429, -5.22], [2.088, 3.055, -5.22], [0.0, 11.708, -3.132], [6.264, 7.381, -3.132], [0.0, 5.803, -3.132], [6.264, 1.476, -3.132], [4.176, 11.708, -3.132], [2.088, 7.381, -3.132], [4.176, 5.803, -3.132], [2.088, 1.476, -3.132], [0.0, 10.334, -1.044], [6.264, 8.96, -1.044], [0.0, 4.429, -1.044], [6.264, 3.055, -1.044], [4.176, 10.334, -1.044], [2.088, 8.96, -1.044], [4.176, 4.429, -1.044], [2.088, 3.055, -1.044], [0.0, 11.708, 1.044], [6.264, 7.381, 1.044], [0.0, 5.803, 1.044], [6.264, 1.476, 1.044], [4.176, 11.708, 1.044], [2.088, 7.381, 1.044], [4.176, 5.803, 1.044], [2.088, 1.476, 1.044], [0.0, 10.334, 3.132], [6.264, 8.96, 3.132], [0.0, 4.429, 3.132], [6.264, 3.055, 3.132], [4.176, 10.334, 3.132], [2.088, 8.96, 3.132], [4.176, 4.429, 3.132], [2.088, 3.055, 3.132], [0.0, 11.708, 5.22], [6.264, 7.381, 5.22], [0.0, 5.803, 5.22], [6.264, 1.476, 5.22], [4.176, 11.708, 5.22], [2.088, 7.381, 5.22], [4.176, 5.803, 5.22], [2.088, 1.476, 5.22], [8.339, 10.268, 7.244], [4.163, 10.268, 7.244], [4.187, 4.483, 7.337], [0.011, 4.483, 7.337], [2.101, 3.117, 7.284], [6.276, 3.117, 7.284], [6.251, 8.889, 7.353], [2.075, 8.889, 7.353], [0.021, 11.723, 9.21], [4.196, 11.723, 9.21], [2.092, 1.47, 9.292], [6.268, 1.47, 9.292], [4.137, 5.757, 9.533], [8.313, 5.757, 9.533], [2.068, 7.369, 9.549], [6.244, 7.369, 9.549], [2.231, 9.38, 11.252], [6.407, 9.38, 11.252], [0.144, 10.714, 11.397], [4.319, 10.714, 11.397], [2.034, 2.837, 11.524], [6.209, 2.837, 11.524], [4.062, 4.288, 11.621], [8.238, 4.288, 11.621], [2.839, 1.072, 13.698], [7.014, 1.072, 13.698], [2.817, 8.768, 13.841], [6.992, 8.768, 13.841], [3.155, 4.884, 13.952], [7.331, 4.884, 13.952], [4.958, 0.997, 15.455], [0.782, 0.997, 15.455], [5.148, 4.881, 15.506], [0.972, 4.881, 15.506], [2.851, 10.85, 15.494], [7.027, 10.85, 15.494], [4.929, 8.833, 15.492], [0.754, 8.833, 15.492], [2.962, 6.803, 15.543], [7.138, 6.803, 15.543], [2.964, 2.954, 15.56], [7.14, 2.954, 15.56], [0.805, 10.832, 16.876], [4.981, 10.832, 16.876], [0.859, 2.936, 16.921], [5.035, 2.936, 16.921], [0.858, 6.848, 16.909], [5.034, 6.848, 16.909], [2.913, 10.821, 18.342], [7.089, 10.821, 18.342], [7.106, 6.857, 18.368], [2.93, 6.857, 18.368], [2.931, 2.938, 18.4], [7.106, 2.938, 18.4], [0.832, 0.968, 18.395], [5.007, 0.968, 18.395], [0.831, 8.844, 18.354], [5.006, 8.844, 18.354], [5.02, 4.896, 18.433], [0.844, 4.896, 18.433], [2.926, 0.969, 19.807], [2.921, 8.845, 19.765], [2.929, 4.901, 19.821], [7.101, 0.969, 19.807], [7.096, 8.845, 19.765], [7.105, 4.901, 19.821], [5.018, 0.963, 21.226], [5.01, 8.835, 21.174], [5.009, 4.909, 21.236], [0.842, 0.963, 21.226], [0.834, 8.835, 21.174], [0.833, 4.909, 21.236], [2.93, 10.798, 21.227], [2.909, 6.886, 21.241], [2.927, 2.933, 21.284], [7.106, 10.798, 21.227], [7.085, 6.886, 21.241], [7.103, 2.933, 21.284], [0.842, 2.945, 22.692], [0.852, 10.767, 22.654], [0.801, 6.899, 22.66], [5.018, 2.945, 22.692], [5.028, 10.767, 22.654], [4.976, 6.899, 22.66]]}, "structure_relaxed_in_r2scan": {"lattice_angstrom": [[8.351, 0.0, 0.0], [0.0, 11.811, 0.0], [-0.841, 1.452, 40.091]], "species": ["Pt", "Pt", "Pt", "Pt", "Pt", "Pt", "Pt", "Pt", "Pt", "Pt", "Pt", "Pt", "Si", "Si", "Si", "Si", "Si", "Si", "Pt", "Pt", "Pt", "Pt", "Pt", "Pt", "Pt", "Pt", "Pt", "Pt", "Sb", "Ga", "Sb", "Ga", "Ga", "Ga", "Sb", "Sb", "As", "As", "Ga", "Ga", "As", "As", "Ga", "Ga", "Ga", "Ga", "Ga", "Ga", "Sb", "Sb", "Sb", "Sb", "As", "Ga", "As", "Ga", "As", "Ga", "As", "Ga", "Ga", "Sb", "Ga", "Sb", "Ga", "Sb", "Ga", "Sb", "As", "Ga", "As", "Ga", "As", "Ga", "As", "Ga", "Ga", "Sb", "Ga", "Sb", "Ga", "Sb", "Ga", "Sb", "As", "Ga", "As", "Ga", "As", "Ga", "As", "Ga", "Ga", "Sb", "Ga", "Sb", "Ga", "Sb", "Ga", "Sb", "As", "As", "As", "As", "Ga", "Ga", "Ga", "Ga", "Ga", "Ga", "Sb", "Sb", "Ga", "Ga", "Sb", "Sb", "Ga", "Ga", "As", "As", "Ga", "Ga", "As", "As", "Sb", "Sb", "Sb", "Sb", "Ga", "Ga", "Pt", "Pt", "Pt", "Pt", "Pt", "Pt", "Pt", "Pt", "Pt", "Pt", "Pt", "Pt", "Si", "Si", "Si", "Si", "Si", "Si", "Pt", "Pt", "Pt", "Pt", "Pt", "Pt", "Pt", "Pt", "Pt", "Pt", "Pt", "Pt", "Si", "Si", "Si", "Si", "Si", "Si", "Pt", "Pt", "Pt", "Pt", "Pt", "Pt", "Pt", "Pt", "Pt", "Pt", "Pt", "Pt", "Si", "Si", "Si", "Si", "Si", "Si"], "cartesian_positions_angstrom": [[3.768, 9.352, -16.081], [7.944, 9.352, -16.081], [5.816, 3.46, -16.055], [1.64, 3.46, -16.055], [7.882, 5.407, -16.033], [3.706, 5.407, -16.033], [3.76, 1.537, -15.987], [7.936, 1.537, -15.987], [5.881, 11.335, -16.042], [1.706, 11.335, -16.042], [1.629, 7.361, -15.984], [5.805, 7.361, -15.984], [8.014, 11.32, -14.647], [3.839, 11.32, -14.647], [3.759, 7.419, -14.625], [7.934, 7.419, -14.625], [3.682, 3.568, -14.453], [7.858, 3.568, -14.453], [6.819, 5.803, -13.339], [5.755, 3.228, -13.32], [1.579, 3.228, -13.32], [2.644, 5.803, -13.339], [3.974, 9.341, -13.199], [8.15, 9.341, -13.199], [5.983, 11.277, -13.226], [1.807, 11.277, -13.226], [7.982, 1.372, -13.097], [3.806, 1.372, -13.097], [1.906, 8.104, -12.122], [4.664, 5.136, -12.074], [6.082, 8.104, -12.122], [0.488, 5.136, -12.074], [3.953, 11.153, -11.47], [8.128, 11.153, -11.47], [1.748, 1.524, -11.344], [5.924, 1.524, -11.344], [4.267, 4.542, -9.5], [0.091, 4.542, -9.5], [1.999, 8.856, -9.498], [6.174, 8.856, -9.498], [8.252, 10.235, -9.244], [4.077, 10.235, -9.244], [2.173, 3.208, -9.288], [6.349, 3.208, -9.288], [4.176, 5.792, -7.321], [8.352, 5.792, -7.321], [4.173, 11.73, -7.267], [8.348, 11.73, -7.267], [2.078, 7.356, -7.342], [6.254, 7.356, -7.342], [2.097, 1.493, -7.309], [6.273, 1.493, -7.309], [0.0, 10.334, -5.22], [6.264, 8.96, -5.22], [0.0, 4.429, -5.22], [6.264, 3.055, -5.22], [4.176, 10.334, -5.22], [2.088, 8.96, -5.22], [4.176, 4.429, -5.22], [2.088, 3.055, -5.22], [0.0, 11.708, -3.132], [6.264, 7.381, -3.132], [0.0, 5.803, -3.132], [6.264, 1.476, -3.132], [4.176, 11.708, -3.132], [2.088, 7.381, -3.132], [4.176, 5.803, -3.132], [2.088, 1.476, -3.132], [0.0, 10.334, -1.044], [6.264, 8.96, -1.044], [0.0, 4.429, -1.044], [6.264, 3.055, -1.044], [4.176, 10.334, -1.044], [2.088, 8.96, -1.044], [4.176, 4.429, -1.044], [2.088, 3.055, -1.044], [0.0, 11.708, 1.044], [6.264, 7.381, 1.044], [0.0, 5.803, 1.044], [6.264, 1.476, 1.044], [4.176, 11.708, 1.044], [2.088, 7.381, 1.044], [4.176, 5.803, 1.044], [2.088, 1.476, 1.044], [0.0, 10.334, 3.132], [6.264, 8.96, 3.132], [0.0, 4.429, 3.132], [6.264, 3.055, 3.132], [4.176, 10.334, 3.132], [2.088, 8.96, 3.132], [4.176, 4.429, 3.132], [2.088, 3.055, 3.132], [0.0, 11.708, 5.22], [6.264, 7.381, 5.22], [0.0, 5.803, 5.22], [6.264, 1.476, 5.22], [4.176, 11.708, 5.22], [2.088, 7.381, 5.22], [4.176, 5.803, 5.22], [2.088, 1.476, 5.22], [8.34, 10.27, 7.244], [4.164, 10.27, 7.244], [4.198, 4.484, 7.335], [0.022, 4.484, 7.335], [2.112, 3.127, 7.286], [6.287, 3.127, 7.286], [6.25, 8.885, 7.361], [2.074, 8.885, 7.361], [0.032, 11.73, 9.21], [4.207, 11.73, 9.21], [2.097, 1.483, 9.291], [6.273, 1.483, 9.291], [4.141, 5.749, 9.533], [8.317, 5.749, 9.533], [2.073, 7.355, 9.553], [6.249, 7.355, 9.553], [2.273, 9.382, 11.236], [6.449, 9.382, 11.236], [0.177, 10.714, 11.396], [4.353, 10.714, 11.396], [2.023, 2.827, 11.538], [6.199, 2.827, 11.538], [4.046, 4.285, 11.632], [8.221, 4.285, 11.632], [2.856, 1.067, 13.686], [7.032, 1.067, 13.686], [2.826, 8.758, 13.826], [7.002, 8.758, 13.826], [3.15, 4.895, 13.957], [7.326, 4.895, 13.957], [4.98, 1.005, 15.469], [0.804, 1.005, 15.469], [5.122, 4.892, 15.519], [0.947, 4.892, 15.519], [2.876, 10.842, 15.498], [7.052, 10.842, 15.498], [4.944, 8.827, 15.495], [0.769, 8.827, 15.495], [2.942, 6.822, 15.552], [7.118, 6.822, 15.552], [2.95, 2.955, 15.553], [7.126, 2.955, 15.553], [0.81, 10.827, 16.869], [4.986, 10.827, 16.869], [0.844, 2.941, 16.923], [5.02, 2.941, 16.923], [0.84, 6.854, 16.924], [5.016, 6.854, 16.924], [2.915, 10.823, 18.35], [7.091, 10.823, 18.35], [7.094, 6.868, 18.379], [2.918, 6.868, 18.379], [2.918, 2.94, 18.398], [7.094, 2.94, 18.398], [0.829, 0.97, 18.377], [5.004, 0.97, 18.377], [0.828, 8.849, 18.363], [5.004, 8.849, 18.363], [5.008, 4.899, 18.421], [0.833, 4.899, 18.421], [2.919, 0.976, 19.804], [2.914, 8.85, 19.773], [2.922, 4.902, 19.823], [7.094, 0.976, 19.804], [7.09, 8.85, 19.773], [7.097, 4.902, 19.823], [5.006, 0.965, 21.205], [5.003, 8.84, 21.185], [5.009, 4.913, 21.212], [0.83, 0.965, 21.205], [0.827, 8.84, 21.185], [0.833, 4.913, 21.212], [2.919, 10.809, 21.215], [2.909, 6.885, 21.236], [2.92, 2.94, 21.274], [7.094, 10.809, 21.215], [7.085, 6.885, 21.236], [7.096, 2.94, 21.274], [0.832, 2.948, 22.668], [0.838, 10.781, 22.642], [0.792, 6.884, 22.65], [5.007, 2.948, 22.668], [5.014, 10.781, 22.642], [4.968, 6.884, 22.65]]}}, {"contact_face": "(101)", "contact_strains_percent": [4.6, -4.4], "area_angstrom2": 98.6, "formula": "As24Ga54Pt56Sb28Si21", "electron_barrier_eV": 0.2, "hole_barrier_eV": 0.21, "interface_energy_J_per_m2": 0.38, "k_mesh": [4, 2, 1], "largest_force_eV_per_angstrom": 0.07, "relaxation_settled": true, "thickest_mixed_layer_angstrom": 1.3, "contact_atoms": 77, "contact_atoms_over_3.6_angstrom_from_the_semiconductors": 45, "structure_from_the_learned_potential": {"lattice_angstrom": [[-4.176, 5.905, 0.0], [-12.527, -5.905, 0.0], [-1.824, 1.803, 39.697]], "species": ["Si", "Si", "Si", "Si", "Si", "Si", "Si", "Pt", "Pt", "Pt", "Pt", "Pt", "Pt", "Pt", "Pt", "Pt", "Pt", "Pt", "Pt", "Pt", "Ga", "Ga", "Ga", "Ga", "Sb", "Sb", "Ga", "Pt", "Sb", "Sb", "As", "As", "Ga", "As", "Ga", "Ga", "Ga", "As", "Ga", "Ga", "Ga", "Ga", "Sb", "Sb", "Sb", "Sb", "As", "Ga", "As", "Ga", "As", "Ga", "As", "Ga", "Ga", "Sb", "Ga", "Sb", "Ga", "Sb", "Ga", "Sb", "As", "Ga", "As", "Ga", "As", "Ga", "As", "Ga", "Ga", "Sb", "Ga", "Sb", "Ga", "Sb", "Ga", "Sb", "As", "Ga", "As", "Ga", "As", "Ga", "As", "Ga", "Ga", "Sb", "Ga", "Sb", "Ga", "Sb", "Ga", "Sb", "As", "As", "As", "As", "Ga", "Ga", "Ga", "Ga", "Ga", "Ga", "Ga", "Ga", "Sb", "Sb", "Sb", "Sb", "As", "As", "As", "Ga", "As", "Ga", "Ga", "Ga", "Ga", "Ga", "Sb", "Pt", "Sb", "Sb", "Ga", "Sb", "Ga", "Ga", "Pt", "Pt", "Pt", "Pt", "Pt", "Pt", "Pt", "Pt", "Pt", "Pt", "Pt", "Pt", "Pt", "Si", "Si", "Si", "Si", "Si", "Si", "Si", "Pt", "Pt", "Pt", "Pt", "Pt", "Pt", "Pt", "Pt", "Pt", "Pt", "Pt", "Pt", "Pt", "Pt", "Si", "Si", "Si", "Si", "Si", "Si", "Si", "Pt", "Pt", "Pt", "Pt", "Pt", "Pt", "Pt", "Pt", "Pt", "Pt", "Pt", "Pt", "Pt", "Pt"], "cartesian_positions_angstrom": [[-8.942, 0.228, -15.567], [-5.327, -1.432, -15.516], [-5.864, 2.709, -15.5], [-11.863, -2.314, -15.503], [-15.378, -0.682, -15.436], [-12.438, 1.961, -15.452], [-2.289, 1.0, -15.345], [-10.461, -4.313, -14.76], [-8.088, 2.531, -14.802], [-5.068, 4.875, -14.753], [-11.149, 0.026, -14.717], [-4.597, 0.816, -14.633], [-7.548, -1.713, -14.622], [-13.998, -2.682, -14.57], [-8.867, 0.374, -13.195], [-11.42, -2.198, -13.143], [-5.188, -1.47, -13.07], [-15.007, -0.604, -12.998], [-2.325, 0.354, -12.928], [-12.53, 1.87, -12.929], [-6.883, 3.739, -12.918], [-6.548, 0.678, -12.724], [-9.05, -1.762, -12.115], [-12.604, -0.448, -11.945], [-2.48, 2.848, -11.973], [-10.165, 2.217, -11.902], [-4.65, 5.104, -11.718], [-5.177, 2.461, -11.725], [-10.787, -4.239, -11.664], [-4.202, 0.025, -11.105], [-8.37, -1.555, -9.538], [-12.444, -1.286, -9.446], [-6.078, 3.009, -9.505], [-4.188, 4.604, -9.252], [-14.556, -2.562, -9.399], [-10.46, 3.001, -9.38], [-10.483, -2.843, -9.318], [-8.269, 4.246, -9.092], [-8.348, -0.176, -7.396], [-12.521, -0.085, -7.29], [-4.143, -0.059, -7.222], [-4.226, 5.904, -7.2], [-6.267, 1.441, -7.379], [-2.106, 1.58, -7.396], [-10.415, 1.436, -7.301], [-10.447, -4.439, -7.27], [-12.527, -1.476, -5.22], [-14.615, -2.85, -5.22], [-8.351, -1.476, -5.22], [-10.439, -2.85, -5.22], [-4.176, -1.476, -5.22], [-6.264, -2.85, -5.22], [-4.176, 4.429, -5.22], [-6.264, 3.055, -5.22], [-12.527, -0.103, -3.132], [-2.088, 1.476, -3.132], [-8.351, -0.103, -3.132], [-10.439, -4.429, -3.132], [-4.176, -0.103, -3.132], [-10.439, 1.476, -3.132], [-4.176, 5.803, -3.132], [-6.264, 1.476, -3.132], [-12.527, -1.476, -1.044], [-14.615, -2.85, -1.044], [-8.351, -1.476, -1.044], [-10.439, -2.85, -1.044], [-4.176, -1.476, -1.044], [-6.264, -2.85, -1.044], [-4.176, 4.429, -1.044], [-6.264, 3.055, -1.044], [-12.527, -0.103, 1.044], [-2.088, 1.476, 1.044], [-8.351, -0.103, 1.044], [-10.439, -4.429, 1.044], [-4.176, -0.103, 1.044], [-10.439, 1.476, 1.044], [-4.176, 5.803, 1.044], [-6.264, 1.476, 1.044], [-12.527, -1.476, 3.132], [-14.615, -2.85, 3.132], [-8.351, -1.476, 3.132], [-10.439, -2.85, 3.132], [-4.176, -1.476, 3.132], [-6.264, -2.85, 3.132], [-4.176, 4.429, 3.132], [-6.264, 3.055, 3.132], [-12.527, -0.103, 5.22], [-2.088, 1.476, 5.22], [-8.351, -0.103, 5.22], [-10.439, -4.429, 5.22], [-4.176, -0.103, 5.22], [-10.439, 1.476, 5.22], [-4.176, 5.803, 5.22], [-6.264, 1.476, 5.22], [-4.213, 4.421, 7.261], [-8.33, -1.543, 7.258], [-4.171, -1.443, 7.303], [-12.525, -1.48, 7.306], [-2.098, 3.07, 7.325], [-10.445, -2.874, 7.325], [-10.398, 3.029, 7.323], [-6.297, 3.04, 7.333], [-4.268, 5.847, 9.273], [-4.183, 0.025, 9.327], [-8.288, -0.245, 9.35], [-12.504, -0.104, 9.396], [-10.355, 1.366, 9.37], [-10.463, -4.479, 9.408], [-6.329, 1.493, 9.467], [-2.102, 1.611, 9.509], [-4.338, 4.46, 11.286], [-4.198, -1.388, 11.328], [-8.303, -1.756, 11.358], [-10.303, 2.934, 11.433], [-12.433, -1.304, 11.567], [-10.552, -2.955, 11.546], [-14.616, -2.56, 11.574], [-6.364, 2.999, 11.675], [-7.756, -0.436, 13.327], [-4.823, 5.78, 13.288], [-4.632, 0.056, 13.605], [-6.652, 1.726, 13.736], [-9.266, 2.145, 13.807], [-11.033, -4.41, 13.827], [-11.88, -0.54, 14.044], [-2.126, 2.85, 14.189], [-8.336, -2.295, 14.936], [-5.849, 3.732, 14.943], [-2.455, 0.346, 14.975], [-9.622, -0.112, 15.089], [-5.908, -1.672, 15.134], [-13.044, 1.302, 15.211], [-3.468, 4.885, 15.207], [-12.341, -2.655, 15.264], [-7.125, 0.342, 16.643], [-4.149, 2.64, 16.707], [-10.753, 1.906, 16.738], [-7.683, 4.38, 16.748], [-13.698, -0.784, 16.854], [-10.087, -2.354, 16.845], [-13.049, -4.954, 16.848], [-2.782, 0.721, 17.483], [-9.305, -0.056, 17.53], [-6.34, 2.468, 17.533], [-12.919, 1.557, 17.619], [-5.759, -1.708, 17.544], [-15.907, -1.0, 17.638], [-12.326, -2.668, 17.655], [-7.933, -2.042, 18.429], [-8.556, 2.202, 18.361], [-4.988, 0.52, 18.385], [-10.937, -4.603, 18.477], [-11.521, -0.359, 18.433], [-5.599, 4.693, 18.482], [-14.545, -2.972, 18.471], [-12.879, 1.646, 20.075], [-9.269, -0.018, 20.002], [-5.692, -1.7, 20.016], [-15.86, -0.91, 20.085], [-12.304, -2.561, 20.094], [-6.317, 2.493, 20.045], [-2.756, 0.79, 20.064], [-11.492, -0.287, 20.882], [-7.927, -1.961, 20.868], [-8.535, 2.244, 20.848], [-14.526, -2.857, 20.934], [-10.937, -4.516, 20.906], [-4.959, 0.556, 20.872], [-5.537, 4.769, 20.931], [-10.741, 1.989, 21.697], [-7.174, 0.318, 21.72], [-3.573, -1.411, 21.723], [-13.72, -0.558, 21.737], [-10.152, -2.225, 21.715], [-4.211, 2.818, 21.79], [-13.163, -4.782, 21.778], [-11.475, -0.225, 23.349], [-7.932, -1.876, 23.314], [-8.523, 2.308, 23.336], [-14.486, -2.756, 23.392], [-10.882, -4.468, 23.323], [-4.911, 0.604, 23.326], [-5.47, 4.779, 23.414]]}, "structure_relaxed_in_r2scan": {"lattice_angstrom": [[-4.176, 5.905, 0.0], [-12.527, -5.905, 0.0], [-1.778, 1.792, 39.712]], "species": ["Si", "Si", "Si", "Si", "Si", "Si", "Si", "Pt", "Pt", "Pt", "Pt", "Pt", "Pt", "Pt", "Pt", "Pt", "Pt", "Pt", "Pt", "Pt", "Ga", "Ga", "Ga", "Ga", "Sb", "Sb", "Ga", "Pt", "Sb", "Sb", "As", "As", "Ga", "As", "Ga", "Ga", "Ga", "As", "Ga", "Ga", "Ga", "Ga", "Sb", "Sb", "Sb", "Sb", "As", "Ga", "As", "Ga", "As", "Ga", "As", "Ga", "Ga", "Sb", "Ga", "Sb", "Ga", "Sb", "Ga", "Sb", "As", "Ga", "As", "Ga", "As", "Ga", "As", "Ga", "Ga", "Sb", "Ga", "Sb", "Ga", "Sb", "Ga", "Sb", "As", "Ga", "As", "Ga", "As", "Ga", "As", "Ga", "Ga", "Sb", "Ga", "Sb", "Ga", "Sb", "Ga", "Sb", "As", "As", "As", "As", "Ga", "Ga", "Ga", "Ga", "Ga", "Ga", "Ga", "Ga", "Sb", "Sb", "Sb", "Sb", "As", "As", "As", "Ga", "As", "Ga", "Ga", "Ga", "Ga", "Ga", "Sb", "Pt", "Sb", "Sb", "Ga", "Sb", "Ga", "Ga", "Pt", "Pt", "Pt", "Pt", "Pt", "Pt", "Pt", "Pt", "Pt", "Pt", "Pt", "Pt", "Pt", "Si", "Si", "Si", "Si", "Si", "Si", "Si", "Pt", "Pt", "Pt", "Pt", "Pt", "Pt", "Pt", "Pt", "Pt", "Pt", "Pt", "Pt", "Pt", "Pt", "Si", "Si", "Si", "Si", "Si", "Si", "Si", "Pt", "Pt", "Pt", "Pt", "Pt", "Pt", "Pt", "Pt", "Pt", "Pt", "Pt", "Pt", "Pt", "Pt"], "cartesian_positions_angstrom": [[-8.916, 0.248, -15.574], [-5.291, -1.426, -15.526], [-5.836, 2.725, -15.474], [-11.854, -2.307, -15.522], [-15.365, -0.668, -15.461], [-12.447, 1.966, -15.488], [-2.271, 1.036, -15.34], [-10.453, -4.283, -14.779], [-8.055, 2.539, -14.839], [-5.038, 4.909, -14.789], [-11.113, 0.03, -14.767], [-4.556, 0.81, -14.665], [-7.503, -1.706, -14.664], [-13.992, -2.623, -14.612], [-8.849, 0.384, -13.203], [-11.484, -2.168, -13.145], [-5.154, -1.444, -13.074], [-15.044, -0.542, -13.024], [-2.318, 0.332, -12.935], [-12.469, 1.879, -13.005], [-6.861, 3.692, -12.917], [-6.554, 0.613, -12.613], [-9.098, -1.756, -12.158], [-12.639, -0.424, -11.898], [-2.478, 2.853, -12.032], [-10.14, 2.249, -11.912], [-4.657, 5.035, -11.767], [-5.202, 2.415, -11.632], [-10.709, -4.185, -11.689], [-4.139, 0.024, -11.057], [-8.385, -1.532, -9.529], [-12.462, -1.306, -9.424], [-6.105, 2.99, -9.43], [-4.201, 4.596, -9.281], [-14.576, -2.587, -9.426], [-10.488, 3.001, -9.376], [-10.467, -2.838, -9.29], [-8.296, 4.211, -9.049], [-8.364, -0.194, -7.383], [-12.522, -0.094, -7.279], [-4.148, -0.063, -7.217], [-4.238, 5.893, -7.204], [-6.284, 1.417, -7.342], [-2.112, 1.58, -7.403], [-10.42, 1.434, -7.297], [-10.455, -4.45, -7.267], [-12.527, -1.476, -5.22], [-14.615, -2.85, -5.22], [-8.351, -1.476, -5.22], [-10.439, -2.85, -5.22], [-4.176, -1.476, -5.22], [-6.264, -2.85, -5.22], [-4.176, 4.429, -5.22], [-6.264, 3.055, -5.22], [-12.527, -0.103, -3.132], [-2.088, 1.476, -3.132], [-8.351, -0.103, -3.132], [-10.439, -4.429, -3.132], [-4.176, -0.103, -3.132], [-10.439, 1.476, -3.132], [-4.176, 5.803, -3.132], [-6.264, 1.476, -3.132], [-12.527, -1.476, -1.044], [-14.615, -2.85, -1.044], [-8.351, -1.476, -1.044], [-10.439, -2.85, -1.044], [-4.176, -1.476, -1.044], [-6.264, -2.85, -1.044], [-4.176, 4.429, -1.044], [-6.264, 3.055, -1.044], [-12.527, -0.103, 1.044], [-2.088, 1.476, 1.044], [-8.351, -0.103, 1.044], [-10.439, -4.429, 1.044], [-4.176, -0.103, 1.044], [-10.439, 1.476, 1.044], [-4.176, 5.803, 1.044], [-6.264, 1.476, 1.044], [-12.527, -1.476, 3.132], [-14.615, -2.85, 3.132], [-8.351, -1.476, 3.132], [-10.439, -2.85, 3.132], [-4.176, -1.476, 3.132], [-6.264, -2.85, 3.132], [-4.176, 4.429, 3.132], [-6.264, 3.055, 3.132], [-12.527, -0.103, 5.22], [-2.088, 1.476, 5.22], [-8.351, -0.103, 5.22], [-10.439, -4.429, 5.22], [-4.176, -0.103, 5.22], [-10.439, 1.476, 5.22], [-4.176, 5.803, 5.22], [-6.264, 1.476, 5.22], [-4.218, 4.429, 7.266], [-8.331, -1.54, 7.262], [-4.173, -1.436, 7.301], [-12.528, -1.48, 7.297], [-2.102, 3.075, 7.326], [-10.444, -2.872, 7.324], [-10.395, 3.037, 7.316], [-6.298, 3.044, 7.338], [-4.273, 5.867, 9.267], [-4.188, 0.034, 9.316], [-8.3, -0.244, 9.349], [-12.505, -0.109, 9.372], [-10.367, 1.367, 9.344], [-10.46, -4.475, 9.406], [-6.344, 1.492, 9.473], [-2.111, 1.624, 9.508], [-4.345, 4.467, 11.272], [-4.215, -1.404, 11.302], [-8.302, -1.734, 11.371], [-10.317, 2.91, 11.423], [-12.442, -1.293, 11.543], [-10.555, -2.932, 11.528], [-14.624, -2.563, 11.575], [-6.378, 3.015, 11.664], [-7.757, -0.453, 13.382], [-4.838, 5.716, 13.327], [-4.655, 0.026, 13.575], [-6.672, 1.725, 13.704], [-9.297, 2.095, 13.778], [-11.028, -4.404, 13.818], [-11.883, -0.528, 14.005], [-2.113, 2.831, 14.178], [-8.354, -2.315, 14.958], [-5.849, 3.719, 14.939], [-2.502, 0.346, 14.978], [-9.657, -0.129, 15.118], [-5.914, -1.72, 15.132], [-13.065, 1.286, 15.224], [-3.433, 4.874, 15.208], [-12.333, -2.643, 15.261], [-7.146, 0.314, 16.649], [-4.173, 2.63, 16.706], [-10.773, 1.901, 16.773], [-7.698, 4.345, 16.737], [-13.723, -0.774, 16.891], [-10.119, -2.364, 16.871], [-13.062, -4.954, 16.816], [-2.782, 0.695, 17.471], [-9.307, -0.062, 17.536], [-6.352, 2.44, 17.537], [-12.934, 1.555, 17.622], [-5.774, -1.698, 17.542], [-15.923, -1.018, 17.636], [-12.358, -2.673, 17.656], [-7.936, -2.028, 18.428], [-8.567, 2.21, 18.371], [-4.984, 0.504, 18.37], [-10.953, -4.596, 18.472], [-11.517, -0.352, 18.437], [-5.598, 4.675, 18.456], [-14.565, -2.992, 18.463], [-12.869, 1.667, 20.071], [-9.26, -0.004, 20.021], [-5.687, -1.685, 20.034], [-15.862, -0.896, 20.084], [-12.302, -2.558, 20.088], [-6.313, 2.505, 20.052], [-2.756, 0.776, 20.065], [-11.471, -0.273, 20.886], [-7.914, -1.953, 20.87], [-8.513, 2.251, 20.855], [-14.516, -2.861, 20.915], [-10.914, -4.52, 20.897], [-4.939, 0.564, 20.877], [-5.538, 4.768, 20.92], [-10.716, 2.011, 21.693], [-7.134, 0.316, 21.714], [-3.554, -1.418, 21.755], [-13.685, -0.572, 21.711], [-10.13, -2.226, 21.711], [-4.18, 2.826, 21.758], [-13.13, -4.781, 21.748], [-11.431, -0.202, 23.351], [-7.888, -1.867, 23.323], [-8.478, 2.286, 23.347], [-14.438, -2.77, 23.372], [-10.833, -4.48, 23.312], [-4.85, 0.634, 23.321], [-5.416, 4.778, 23.398]]}}], "notes_on_the_results": {"notes": ["at electron barriers under 0.19 eV the Fermi level is inside r²SCAN's own conduction band, whose electrons may hold the barrier up", "the search could add or remove atoms at the chemical potentials given, as if from a reservoir, and the interface energy includes what that gained; had the two crystals been their only source, with pure elements left over or the alloy's proportions shifted, the same cells would give 1.15 J/m², or less if those elements reacted in turn", "the learned potential has this contact's own cell up to 4% from r²SCAN's, so its choice of cells, and the strain energy that the interface energy rests on, are less sure"]}, "run_times": ["structure search with the learned potential PET-MAD, 8 runs (84 to 188 atoms): 423 to 1,084 s each on 16 vCPUs (AMD EPYC).", "r²SCAN relaxation in our DFT code, 3 runs (183 to 188 atoms): 142 to 323 s each on 60 vCPUs (AMD EPYC, Intel Xeon).", "r²SCAN single point in our DFT code (188 atoms): 667 s on 60 vCPUs (Intel Xeon).", "r²SCAN relaxation in our DFT code (84 atoms): 56 s on 16 vCPUs (AMD EPYC).", "r²SCAN single point in our DFT code (84 atoms): 92 s on 16 vCPUs (AMD EPYC).", "r²SCAN single point in our DFT code, 2 runs (183 to 184 atoms): 80 to 164 s each on 60 vCPUs (AMD EPYC)."]}